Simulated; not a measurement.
{"formula": "USe2I2", "space_group": "P-1", "property": "band gap", "method": {"name": "HSE06, without phonons or spin–orbit coupling", "program": "dft", "known_error": "We have no test on such magnets, and in our tests on four magnetic dioxides of actinides HSE06 missed the measured gap by 0.3 eV on average."}, "notes": ["Whether the gap is direct is judged in the zone of the magnetic cell, which is twice as large as the crystal's primitive cell and folds its bands.", "Spin–orbit coupling, which is left out, splits a partly filled f shell, and may change this gap markedly.", "The remaining notes are on the crystal's structure and ground state.", "A partly filled 5f shell has several states in r²SCAN, and a calculation can end in one that is up to 0.1 eV per atom above the lowest, with another gap and another ranking of the magnetic orders.", "The ground state's moments on uranium are the spins alone, without the orbital moments that spin–orbit coupling brings. The real moments on uranium, and their order, may be quite different, or they may vanish.", "r²SCAN puts the filled 5f levels of uranium too high and the empty ones too low, so the real gap may be much wider than r²SCAN's, as it was by 1.5 to 2 eV in our tests of three dioxides.", "r²SCAN+rVV10 can choose the wrong magnetic order, or give one to a crystal that really has none."], "caution": "The crystal's structure or ground state is in some doubt; see the notes after the results.", "values": {"band_gap_eV": 2.16, "gap_type": "indirect", "least_direct_gap_eV": 2.23, "band_gap_with_spin_orbit_eV": null}, "structure": {"cell": {"a": 7.674, "b": 7.694, "c": 7.955, "alpha": 87.2, "beta": 64.36, "gamma": 59.27}, "sites": [["U", "2i", 0.1451, 0.1392, 0.4973], ["Se", "2i", 0.1614, 0.9388, 0.1845], ["Se", "2i", 0.1972, 0.7623, 0.6217], ["I", "2i", 0.2811, 0.4135, 0.242], ["I", "2i", 0.323, 0.1982, 0.759]], "relaxed_in": "r²SCAN+rVV10", "starting_structure": "a calculated one from the Alexandria database"}, "ground_state": {"method": "r²SCAN+rVV10", "program": "dft", "energy_above_hull_meV_per_atom": 0, "band_gap_eV": 0.9, "band_gap_with_spin_orbit_eV": 0.8, "magnetic_order": "antiferromagnetic"}, "notes_on_the_results": {"notes": ["HSE06 with spin–orbit coupling isn't set up here for magnets. The change that the coupling makes in r²SCAN+rVV10 would leave a gap of 2.06 eV, but what it does to this partly filled shell there needn't hold in HSE06.", "The remaining notes are on the crystal's structure and ground state.", "The ground state's band edges weren't searched for again with spin–orbit coupling, so its gap with that may be too wide."]}, "run_times": {"this_property": ["HSE06 single point with band energies, 2 runs (20 atoms, 12 k-points, bands at 7 k-points, spin-polarised): 21 to 23 min each on 32 vCPUs (Intel Xeon).", "PBEsol+U single point, 2 runs (20 atoms, 4 k-points, spin-polarised): 40 s to 1.7 min each on 4 vCPUs (Intel Xeon).", "PBEsol+U search for the lowest filling of the orbitals (20 atoms, 4 k-points, spin-polarised, light settings): 4.4 min on 4 vCPUs (Intel Xeon).", "Together these used 24 vCPU-hours."]}}